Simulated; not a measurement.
{"material": "amorphous B₀.₇Si₀.₃O₁N₀.₄₃ on Si", "family": "amorphous insulators on silicon, germanium and other cubic channels", "design": {"channel": "Si", "host": "B", "guest": "Si", "share": 0.3, "nitrogen": 0.3}, "what": "one periodic stack of amorphous B₀.₇Si₀.₃O₁N₀.₄₃ and Si(001), with two interfaces", "formula": "B42N30O70Si106", "method": "A stack is periodic, with two abrupt interfaces on Si(001), and has no native oxide, interlayer, hydrogen or fixed charge. The insulator has just enough extra anions to take the electrons of the faces' cut bonds. The insulator was melted and quenched between the faces by the learned potential PET-MAD, with every mass set to 25 u, under restraints that keep the channel whole, its back bonds free of anions, the anions apart and the film unpolarised. Then r²SCAN relaxed it for up to about eight steps at one k-point, with the channel's inner planes held, and lined up the two sides by the potentials at their atoms. The insulator's edges are medians over 6 cells of the glass alone, which PET-MAD quenched and r²SCAN relaxed. They are from PBE0 with 1/ε∞ of exact exchange, in one snapshot of PET-MAD's zero-point and 300 K vibrations. The channel's edges are HSE06's at r²SCAN's lattice, with the valence edge raised as spin–orbit coupling raises r²SCAN's. The code is our DFT code, but for the channel's lattice and spin–orbit shift and the glass's ε∞, which are VASP's.", "check_against_measurements": {"summary": "This method failed its check, against internal photoemission from one group on 12 channels and photoemission from seven groups on silicon. Between channels, a change in the insulator's conduction edge over the channel's valence edge was 0.68 eV off (root mean square), where 0.5 was allowed and predicting no change gives 0.70. A change of insulator was 0.69 eV off for electrons, against 0.64, and 0.87 for holes, against 0.92. Without silica, both were about twice as far off as predicting no change. Against internal photoemission, the conduction edges of insulators other than silica lay 0.5 eV too low on silicon, on average, and 0.5 eV too high on germanium. Barriers for holes were 0.7 eV too high on average, and Al₂O₃'s and HfO₂'s on silicon 0.9 to 2.3 eV too high. Nine of the alloy channels weren't compared, SiGe among them. The channel's gap, which the barrier for electrons subtracts, is unchecked, as are the density, the permittivity and the bonds.", "properties": {}}, "caveats": ["The potential feels no long-range field, and it sets where the ions near the interface end up, and so the interface's dipole. Melting eight pairs again in r²SCAN moved their mean barriers by up to 0.7 eV, and the standard errors leave that out.", "A stack has a gap if r²SCAN gives it over 0.3 eV at its one k-point. The others are averaged in, and the mean is unsound if they are the majority.", "By our own rule, a cell is partly crystallised if its cations' strongest Bragg peak is over half a perfect crystal's. Glassy ones have 0.15 to 0.4 of it, and some lie between.", "The hybrid's gaps of these glasses can miss those of real films by about 2 eV either way. Silica's is 9.9 eV against a measured 8.9 (Afanas'ev and Stesmans, 2000)."], "this_stack": {"electron_barrier_ev": 3.558, "hole_barrier_ev": 3.194, "r2scan_gap_at_one_k_point_ev": 0.05}, "mean_of_all_stacks": {"electron_barrier_ev": 3.268, "hole_barrier_ev": 3.485, "percent_with_a_gap": 50.0}, "partly_crystallised": false, "strongest_bragg_peak_of_the_cations": 0.175, "mean_atom_of_the_channel_faces": {"bonds_to_insulator_anions": 2.0, "bonds_to_insulator_cations": 0.0, "bonds_along_the_face": 0.0, "share_with_under_four_bonds": 0.0}, "largest_force_left_ev_angstrom": 0.192, "quench_ps": 13.8, "structure_from_learned_potential": {"lattice_angstrom": [[10.88, 0.0, 0.0], [0.0, 10.88, 0.0], [0.0, 0.0, 33.64]], "sites_fractional": [["Si", 0.9833, 0.9797, 0.3966], ["Si", 0.1935, 0.1866, 0.404], ["Si", 0.0089, 0.4564, 0.4088], ["Si", 0.2735, 0.7806, 0.408], ["Si", 0.4832, 0.9768, 0.403], ["Si", 0.7719, 0.2795, 0.4031], ["Si", 0.5435, 0.5655, 0.4057], ["Si", 0.7728, 0.7559, 0.3964], ["Si", 0.1266, 0.3541, 0.3617], ["Si", 0.3681, 0.1173, 0.3658], ["Si", 0.1264, 0.8643, 0.3621], ["Si", 0.3769, 0.6354, 0.3658], ["Si", 0.6233, 0.3916, 0.3673], ["Si", 0.8639, 0.1236, 0.3624], ["Si", 0.629, 0.8746, 0.3607], ["Si", 0.8979, 0.6118, 0.3661], ["Si", 0.9941, 0.245, 0.3218], ["Si", 0.248, 0.997, 0.323], ["Si", 0.0008, 0.7439, 0.3227], ["Si", 0.253, 0.4972, 0.326], ["Si", 0.4965, 0.254, 0.327], ["Si", 0.7462, 0.001, 0.3212], ["Si", 0.4988, 0.7506, 0.3225], ["Si", 0.7559, 0.5021, 0.3248], ["Si", 0.125, 0.125, 0.283], ["Si", 0.375, 0.375, 0.283], ["Si", 0.125, 0.625, 0.283], ["Si", 0.375, 0.875, 0.283], ["Si", 0.625, 0.125, 0.283], ["Si", 0.875, 0.375, 0.283], ["Si", 0.625, 0.625, 0.283], ["Si", 0.875, 0.875, 0.283], ["Si", 0.0, 0.0, 0.2426], ["Si", 0.25, 0.25, 0.2426], ["Si", 0.0, 0.5, 0.2426], ["Si", 0.25, 0.75, 0.2426], ["Si", 0.5, 0.0, 0.2426], ["Si", 0.75, 0.25, 0.2426], ["Si", 0.5, 0.5, 0.2426], ["Si", 0.75, 0.75, 0.2426], ["Si", 0.125, 0.375, 0.2021], ["Si", 0.375, 0.125, 0.2021], ["Si", 0.125, 0.875, 0.2021], ["Si", 0.375, 0.625, 0.2021], ["Si", 0.625, 0.375, 0.2021], ["Si", 0.875, 0.125, 0.2021], ["Si", 0.625, 0.875, 0.2021], ["Si", 0.875, 0.625, 0.2021], ["Si", 0.0, 0.25, 0.1617], ["Si", 0.25, 0.0, 0.1617], ["Si", 0.0, 0.75, 0.1617], ["Si", 0.25, 0.5, 0.1617], ["Si", 0.5, 0.25, 0.1617], ["Si", 0.75, 0.0, 0.1617], ["Si", 0.5, 0.75, 0.1617], ["Si", 0.75, 0.5, 0.1617], ["Si", 0.125, 0.125, 0.1213], ["Si", 0.375, 0.375, 0.1213], ["Si", 0.125, 0.625, 0.1213], ["Si", 0.375, 0.875, 0.1213], ["Si", 0.625, 0.125, 0.1213], ["Si", 0.875, 0.375, 0.1213], ["Si", 0.625, 0.625, 0.1213], ["Si", 0.875, 0.875, 0.1213], ["Si", 0.9994, 0.0036, 0.0772], ["Si", 0.2465, 0.2526, 0.0805], ["Si", 0.9914, 0.5052, 0.0821], ["Si", 0.2431, 0.7575, 0.0819], ["Si", 0.4998, 0.9997, 0.081], ["Si", 0.7483, 0.2536, 0.0798], ["Si", 0.4984, 0.5018, 0.0781], ["Si", 0.7494, 0.7484, 0.0804], ["Si", 0.1168, 0.3835, 0.0432], ["Si", 0.3741, 0.1267, 0.0415], ["Si", 0.1292, 0.8774, 0.0361], ["Si", 0.3695, 0.6399, 0.042], ["Si", 0.6249, 0.3734, 0.0362], ["Si", 0.8726, 0.1351, 0.0368], ["Si", 0.6238, 0.871, 0.041], ["Si", 0.8635, 0.6182, 0.0384], ["Si", 0.9788, 0.2902, 0.9984], ["Si", 0.2799, 0.9887, 0.9961], ["Si", 0.0137, 0.7227, 0.002], ["Si", 0.223, 0.5304, 0.0056], ["Si", 0.5188, 0.2219, 0.9985], ["Si", 0.7248, 0.0188, 0.0012], ["Si", 0.4793, 0.7689, 0.9981], ["Si", 0.757, 0.4794, 0.9907], ["N", 0.0307, 0.1548, 0.748], ["B", 0.3172, 0.3234, 0.7883], ["O", 0.6027, 0.7447, 0.6604], ["O", 0.6394, 0.2533, 0.7187], ["O", 0.9576, 0.0303, 0.6903], ["Si", 0.4495, 0.4483, 0.4865], ["O", 0.5427, 0.3284, 0.4844], ["Si", 0.9727, 0.6236, 0.5441], ["B", 0.8748, 0.3765, 0.6523], ["Si", 0.1924, 0.7326, 0.4936], ["N", 0.4667, 0.4985, 0.9176], ["N", 0.6152, 0.9282, 0.9169], ["B", 0.6716, 0.1021, 0.4515], ["O", 0.167, 0.9237, 0.6779], ["O", 0.6186, 0.5628, 0.87], ["O", 0.9548, 0.7407, 0.5739], ["B", 0.3905, 0.5495, 0.8064], ["O", 0.014, 0.3437, 0.8786], ["B", 0.1027, 0.0579, 0.5848], ["B", 0.935, 0.0838, 0.7253], ["B", 0.797, 0.911, 0.454], ["B", 0.3486, 0.7528, 0.6803], ["O", 0.3869, 0.449, 0.7026], ["B", 0.4965, 0.4266, 0.6216], ["O", 0.2406, 0.9246, 0.899], ["N", 0.5309, 0.6647, 0.9675], ["O", 0.7957, 0.4061, 0.546], ["O", 0.2708, 0.7036, 0.8981], ["B", 0.5585, 0.5618, 0.9465], ["N", 0.1658, 0.5117, 0.6899], ["B", 0.0546, 0.4445, 0.7021], ["B", 0.7005, 0.2515, 0.6825], ["N", 0.8369, 0.885, 0.8968], ["O", 0.3469, 0.5511, 0.5739], ["B", 0.295, 0.5287, 0.6921], ["O", 0.5263, 0.7428, 0.4829], ["O", 0.1967, 0.7183, 0.4456], ["N", 0.2728, 0.2121, 0.7771], ["O", 0.924, 0.2019, 0.4968], ["O", 0.3402, 0.632, 0.671], ["N", 0.4122, 0.0693, 0.9181], ["Si", 0.9324, 0.7682, 0.9142], ["B", 0.2264, 0.9025, 0.7139], ["O", 0.1145, 0.29, 0.5112], ["B", 0.3595, 0.1317, 0.5365], ["O", 0.5452, 0.4708, 0.587], ["B", 0.8477, 0.8738, 0.7935], ["Si", 0.1794, 0.1186, 0.7583], ["B", 0.3212, 0.6826, 0.8616], ["O", 0.3306, 0.7135, 0.5104], ["O", 0.1473, 0.8739, 0.502], ["N", 0.6903, 0.5134, 0.9454], ["Si", 0.0429, 0.9725, 0.6557], ["N", 0.8717, 0.8734, 0.4212], ["O", 0.5191, 0.0742, 0.7072], ["O", 0.712, 0.8357, 0.4712], ["O", 0.581, 0.5535, 0.711], ["O", 0.9678, 0.5045, 0.5742], ["O", 0.0552, 0.08, 0.6216], ["O", 0.8723, 0.3842, 0.9815], ["B", 0.4484, 0.6748, 0.5049], ["B", 0.8686, 0.4274, 0.5789], ["B", 0.5277, 0.842, 0.6512], ["N", 0.783, 0.0407, 0.4645], ["O", 0.7309, 0.4435, 0.4812], ["N", 0.3627, 0.428, 0.7969], ["Si", 0.4171, 0.7723, 0.7576], ["B", 0.3856, 0.8549, 0.8296], ["O", 0.8183, 0.089, 0.7385], ["B", 0.5897, 0.1446, 0.7319], ["O", 0.6353, 0.815, 0.854], ["O", 0.7929, 0.9651, 0.9614], ["O", 0.0706, 0.7865, 0.8976], ["B", 0.3885, 0.1941, 0.9277], ["O", 0.9397, 0.7569, 0.9615], ["N", 0.4948, 0.5562, 0.5206], ["N", 0.0195, 0.3966, 0.7392], ["O", 0.55, 0.7769, 0.7352], ["N", 0.4581, 0.273, 0.955], ["B", 0.2948, 0.476, 0.601], ["N", 0.0674, 0.0944, 0.5435], ["Si", 0.1609, 0.1849, 0.9337], ["B", 0.3576, 0.9694, 0.894], ["O", 0.1846, 0.9578, 0.5788], ["B", 0.7955, 0.4836, 0.514], ["O", 0.4027, 0.8304, 0.6533], ["O", 0.0583, 0.259, 0.959], ["O", 0.8056, 0.3178, 0.6801], ["O", 0.4668, 0.513, 0.4436], ["O", 0.0551, 0.6702, 0.6335], ["O", 0.2774, 0.4606, 0.9675], ["N", 0.837, 0.659, 0.8895], ["B", 0.8503, 0.773, 0.7343], ["Si", 0.6332, 0.6925, 0.7052], ["O", 0.0948, 0.6458, 0.5174], ["O", 0.7956, 0.4093, 0.8775], ["O", 0.2333, 0.2494, 0.4455], ["N", 0.2832, 0.2693, 0.9149], ["Si", 0.0926, 0.5318, 0.6445], ["O", 0.838, 0.3702, 0.6129], ["Si", 0.3253, 0.2095, 0.6078], ["B", 0.63, 0.745, 0.4605], ["B", 0.9927, 0.7574, 0.6129], ["O", 0.2021, 0.0722, 0.9634], ["Si", 0.1791, 0.3629, 0.4732], ["O", 0.575, 0.9537, 0.6406], ["O", 0.8574, 0.5937, 0.5135], ["O", 0.971, 0.8661, 0.6316], ["B", 0.7479, 0.9293, 0.9251], ["O", 0.2033, 0.9808, 0.7459], ["O", 0.8504, 0.7833, 0.8203], ["Si", 0.5407, 0.0871, 0.6589], ["O", 0.3062, 0.0495, 0.5138], ["O", 0.3961, 0.6369, 0.776], ["Si", 0.7419, 0.5344, 0.8974], ["N", 0.4399, 0.9113, 0.8655], ["O", 0.421, 0.1485, 0.6398], ["O", 0.6603, 0.1761, 0.6525], ["N", 0.0917, 0.4612, 0.4493], ["N", 0.4036, 0.5877, 0.8492], ["B", 0.8869, 0.3299, 0.8739], ["O", 0.8801, 0.2014, 0.8682], ["O", 0.1755, 0.4781, 0.6086], ["O", 0.4254, 0.8786, 0.792], ["N", 0.4022, 0.2093, 0.562], ["N", 0.6531, 0.6754, 0.4244], ["O", 0.9105, 0.8507, 0.757], ["B", 0.6636, 0.3388, 0.4762], ["O", 0.083, 0.1327, 0.895], ["O", 0.371, 0.3897, 0.6205], ["O", 0.6251, 0.0974, 0.7683], ["O", 0.0846, 0.083, 0.4167], ["B", 0.5067, 0.4755, 0.6916], ["N", 0.4088, 0.9025, 0.9765], ["B", 0.1941, 0.8062, 0.8982], ["N", 0.7245, 0.2327, 0.4553], ["B", 0.7428, 0.058, 0.7696], ["B", 0.0354, 0.1972, 0.5181], ["O", 0.782, 0.9782, 0.7985], ["O", 0.5558, 0.4262, 0.6565], ["O", 0.5669, 0.0635, 0.4359], ["B", 0.4646, 0.5266, 0.5611], ["N", 0.5974, 0.0927, 0.9809], ["N", 0.3791, 0.8824, 0.4206], ["Si", 0.3676, 0.3925, 0.9373], ["Si", 0.5134, 0.9972, 0.95], ["B", 0.8319, 0.1573, 0.4759], ["N", 0.7841, 0.7028, 0.713], ["O", 0.2892, 0.7737, 0.8332], ["Si", 0.7777, 0.7826, 0.8629], ["B", 0.0175, 0.2825, 0.7467], ["N", 0.3113, 0.8044, 0.719], ["O", 0.1206, 0.6262, 0.9876], ["Si", 0.1777, 0.9859, 0.5308], ["N", 0.9823, 0.4405, 0.6644], ["B", 0.003, 0.2141, 0.8799], ["B", 0.4944, 0.5434, 0.8785], ["O", 0.8828, 0.3717, 0.4128], ["O", 0.3077, 0.4148, 0.4927], ["B", 0.5652, 0.8875, 0.8787]]}, "structure_after_r2scan": {"lattice_angstrom": [[10.88, 0.0, 0.0], [0.0, 10.88, 0.0], [0.0, 0.0, 33.64]], "sites_fractional": [["Si", 0.9858, 0.9804, 0.3981], ["Si", 0.1955, 0.1866, 0.4053], ["Si", 0.0129, 0.4568, 0.4113], ["Si", 0.2802, 0.78, 0.408], ["Si", 0.4869, 0.9796, 0.4049], ["Si", 0.7766, 0.2826, 0.4043], ["Si", 0.5482, 0.5647, 0.4062], ["Si", 0.7755, 0.7572, 0.3977], ["Si", 0.1288, 0.3553, 0.3628], ["Si", 0.3693, 0.1194, 0.3664], ["Si", 0.1293, 0.8649, 0.3631], ["Si", 0.3823, 0.6345, 0.3659], ["Si", 0.6273, 0.3918, 0.368], ["Si", 0.8662, 0.1246, 0.3636], ["Si", 0.631, 0.8768, 0.3616], ["Si", 0.9007, 0.6122, 0.367], ["Si", 0.9958, 0.2467, 0.3227], ["Si", 0.2492, 0.9982, 0.3236], ["Si", 0.0026, 0.7454, 0.3233], ["Si", 0.2548, 0.498, 0.3263], ["Si", 0.4977, 0.2551, 0.3273], ["Si", 0.7478, 0.0025, 0.3219], ["Si", 0.5009, 0.7528, 0.3229], ["Si", 0.7583, 0.5034, 0.3252], ["Si", 0.125, 0.125, 0.283], ["Si", 0.375, 0.375, 0.283], ["Si", 0.125, 0.625, 0.283], ["Si", 0.375, 0.875, 0.283], ["Si", 0.625, 0.125, 0.283], ["Si", 0.875, 0.375, 0.283], ["Si", 0.625, 0.625, 0.283], ["Si", 0.875, 0.875, 0.283], ["Si", 0.0, 0.0, 0.2426], ["Si", 0.25, 0.25, 0.2426], ["Si", 0.0, 0.5, 0.2426], ["Si", 0.25, 0.75, 0.2426], ["Si", 0.5, 0.0, 0.2426], ["Si", 0.75, 0.25, 0.2426], ["Si", 0.5, 0.5, 0.2426], ["Si", 0.75, 0.75, 0.2426], ["Si", 0.125, 0.375, 0.2021], ["Si", 0.375, 0.125, 0.2021], ["Si", 0.125, 0.875, 0.2021], ["Si", 0.375, 0.625, 0.2021], ["Si", 0.625, 0.375, 0.2021], ["Si", 0.875, 0.125, 0.2021], ["Si", 0.625, 0.875, 0.2021], ["Si", 0.875, 0.625, 0.2021], ["Si", 0.0, 0.25, 0.1617], ["Si", 0.25, 0.0, 0.1617], ["Si", 0.0, 0.75, 0.1617], ["Si", 0.25, 0.5, 0.1617], ["Si", 0.5, 0.25, 0.1617], ["Si", 0.75, 0.0, 0.1617], ["Si", 0.5, 0.75, 0.1617], ["Si", 0.75, 0.5, 0.1617], ["Si", 0.125, 0.125, 0.1213], ["Si", 0.375, 0.375, 0.1213], ["Si", 0.125, 0.625, 0.1213], ["Si", 0.375, 0.875, 0.1213], ["Si", 0.625, 0.125, 0.1213], ["Si", 0.875, 0.375, 0.1213], ["Si", 0.625, 0.625, 0.1213], ["Si", 0.875, 0.875, 0.1213], ["Si", 0.0009, 0.0025, 0.0777], ["Si", 0.2486, 0.25, 0.0811], ["Si", 0.9934, 0.5031, 0.0825], ["Si", 0.2444, 0.756, 0.0824], ["Si", 0.5012, 0.9985, 0.0813], ["Si", 0.7493, 0.253, 0.08], ["Si", 0.5, 0.5001, 0.0791], ["Si", 0.7509, 0.747, 0.081], ["Si", 0.1194, 0.3796, 0.0442], ["Si", 0.3764, 0.126, 0.0417], ["Si", 0.1308, 0.8762, 0.0367], ["Si", 0.3708, 0.6357, 0.0435], ["Si", 0.6252, 0.3733, 0.0365], ["Si", 0.8746, 0.1337, 0.0374], ["Si", 0.6257, 0.8688, 0.0417], ["Si", 0.8658, 0.6176, 0.0394], ["Si", 0.9812, 0.2888, 0.9995], ["Si", 0.2836, 0.9859, 0.9978], ["Si", 0.0184, 0.7193, 0.0037], ["Si", 0.2264, 0.5253, 0.0071], ["Si", 0.5211, 0.2197, 0.9989], ["Si", 0.7276, 0.0158, 0.0024], ["Si", 0.4786, 0.7654, 0.9996], ["Si", 0.761, 0.4793, 0.993], ["N", 0.0934, 0.1715, 0.7425], ["B", 0.3849, 0.3234, 0.782], ["O", 0.6656, 0.736, 0.665], ["O", 0.685, 0.2609, 0.7218], ["O", 0.0044, 0.0224, 0.694], ["Si", 0.4552, 0.4495, 0.4868], ["O", 0.5501, 0.3313, 0.4865], ["Si", 0.9847, 0.6296, 0.5454], ["B", 0.9108, 0.4053, 0.6572], ["Si", 0.1998, 0.7337, 0.4928], ["N", 0.4685, 0.4946, 0.9176], ["N", 0.6211, 0.923, 0.9187], ["B", 0.6757, 0.1021, 0.4527], ["O", 0.2125, 0.9202, 0.6753], ["O", 0.626, 0.5582, 0.872], ["O", 0.9699, 0.7485, 0.5751], ["B", 0.4263, 0.5495, 0.8051], ["O", 0.0033, 0.3093, 0.8689], ["B", 0.1064, 0.0434, 0.5833], ["B", 0.9918, 0.0936, 0.7265], ["B", 0.7995, 0.9115, 0.4554], ["B", 0.4087, 0.7621, 0.6778], ["O", 0.4237, 0.4617, 0.7012], ["B", 0.5242, 0.4303, 0.6214], ["O", 0.2479, 0.9184, 0.8982], ["N", 0.5227, 0.6552, 0.9699], ["O", 0.8165, 0.4074, 0.5515], ["O", 0.2747, 0.6975, 0.8941], ["B", 0.5584, 0.557, 0.9474], ["N", 0.2096, 0.5388, 0.6863], ["B", 0.1006, 0.4745, 0.7014], ["B", 0.7595, 0.2625, 0.6884], ["N", 0.8434, 0.8804, 0.899], ["O", 0.3547, 0.5319, 0.5738], ["B", 0.3398, 0.5458, 0.6883], ["O", 0.5267, 0.744, 0.4824], ["O", 0.2085, 0.7121, 0.4454], ["N", 0.3458, 0.2129, 0.7685], ["O", 0.9308, 0.2008, 0.4967], ["O", 0.3951, 0.6437, 0.6668], ["N", 0.4158, 0.0639, 0.919], ["Si", 0.939, 0.7644, 0.9159], ["B", 0.2752, 0.9043, 0.711], ["O", 0.1217, 0.2864, 0.5129], ["B", 0.3638, 0.1238, 0.5386], ["O", 0.5632, 0.4819, 0.5862], ["B", 0.8813, 0.8764, 0.7975], ["Si", 0.2421, 0.128, 0.751], ["B", 0.3323, 0.6814, 0.8584], ["O", 0.3346, 0.7187, 0.5126], ["O", 0.1505, 0.8755, 0.4982], ["N", 0.6924, 0.5158, 0.9479], ["Si", 0.081, 0.9656, 0.657], ["N", 0.875, 0.8741, 0.4227], ["O", 0.584, 0.0722, 0.7068], ["O", 0.7134, 0.8365, 0.4723], ["O", 0.6253, 0.5429, 0.7131], ["O", 0.9906, 0.5126, 0.576], ["O", 0.0773, 0.0703, 0.6214], ["O", 0.8763, 0.3848, 0.9831], ["B", 0.4509, 0.6766, 0.5052], ["B", 0.8927, 0.4356, 0.583], ["B", 0.6028, 0.8399, 0.6545], ["N", 0.786, 0.0405, 0.4665], ["O", 0.7428, 0.4385, 0.487], ["N", 0.4264, 0.425, 0.7957], ["Si", 0.4584, 0.7713, 0.757], ["B", 0.4057, 0.8535, 0.8284], ["O", 0.8806, 0.1042, 0.744], ["B", 0.6431, 0.1469, 0.7332], ["O", 0.6451, 0.8127, 0.8551], ["O", 0.7975, 0.9601, 0.9635], ["O", 0.0768, 0.7823, 0.8993], ["B", 0.3909, 0.1883, 0.9284], ["O", 0.945, 0.7527, 0.9631], ["N", 0.4989, 0.5592, 0.5204], ["N", 0.0819, 0.4149, 0.7378], ["O", 0.5965, 0.7677, 0.7382], ["N", 0.4611, 0.2694, 0.9552], ["B", 0.3171, 0.4507, 0.6019], ["N", 0.0721, 0.09, 0.5436], ["Si", 0.1617, 0.1779, 0.935], ["B", 0.3643, 0.9647, 0.8935], ["O", 0.1873, 0.9433, 0.5755], ["B", 0.8085, 0.4824, 0.5188], ["O", 0.4766, 0.8409, 0.6545], ["O", 0.0616, 0.2573, 0.9601], ["O", 0.8495, 0.3482, 0.6874], ["O", 0.4697, 0.5122, 0.4437], ["O", 0.1217, 0.6751, 0.6202], ["O", 0.2844, 0.4553, 0.9696], ["N", 0.8434, 0.655, 0.8914], ["B", 0.8925, 0.7615, 0.741], ["Si", 0.683, 0.6801, 0.71], ["O", 0.1022, 0.6494, 0.5169], ["O", 0.8013, 0.4029, 0.8832], ["O", 0.2379, 0.2476, 0.4467], ["N", 0.2835, 0.2627, 0.9167], ["Si", 0.1325, 0.5421, 0.641], ["O", 0.8674, 0.3875, 0.6189], ["Si", 0.3823, 0.1669, 0.6171], ["B", 0.6317, 0.7457, 0.4609], ["B", 0.033, 0.7595, 0.6107], ["O", 0.2046, 0.0673, 0.9652], ["Si", 0.1852, 0.3608, 0.4749], ["O", 0.6636, 0.9464, 0.645], ["O", 0.8646, 0.5959, 0.5176], ["O", 0.0076, 0.8517, 0.637], ["B", 0.7539, 0.9247, 0.9268], ["O", 0.2523, 0.9857, 0.742], ["O", 0.8626, 0.7825, 0.8224], ["Si", 0.6271, 0.0833, 0.6599], ["O", 0.3095, 0.0494, 0.5132], ["O", 0.4265, 0.6378, 0.7749], ["Si", 0.7474, 0.5317, 0.8997], ["N", 0.4508, 0.91, 0.8657], ["O", 0.5254, 0.1488, 0.6332], ["O", 0.7489, 0.1714, 0.6603], ["N", 0.0949, 0.459, 0.4519], ["N", 0.417, 0.5862, 0.848], ["B", 0.8783, 0.3104, 0.8793], ["O", 0.8618, 0.1851, 0.889], ["O", 0.1984, 0.4426, 0.6118], ["O", 0.4577, 0.8757, 0.7922], ["N", 0.4081, 0.1889, 0.5667], ["N", 0.6573, 0.6747, 0.4253], ["O", 0.9457, 0.8486, 0.7619], ["B", 0.6718, 0.3394, 0.4788], ["O", 0.0785, 0.117, 0.8993], ["O", 0.405, 0.3838, 0.6227], ["O", 0.6797, 0.1003, 0.7696], ["O", 0.0872, 0.083, 0.4184], ["B", 0.5462, 0.4777, 0.6908], ["N", 0.4119, 0.9002, 0.9786], ["B", 0.2001, 0.8005, 0.8967], ["N", 0.7294, 0.2338, 0.4562], ["B", 0.7992, 0.0676, 0.7727], ["B", 0.0404, 0.195, 0.5187], ["O", 0.8364, 0.9908, 0.803], ["O", 0.5919, 0.4326, 0.6549], ["O", 0.5694, 0.0639, 0.438], ["B", 0.474, 0.5251, 0.5609], ["N", 0.6002, 0.0897, 0.9826], ["N", 0.3835, 0.8831, 0.4216], ["Si", 0.3695, 0.3877, 0.9376], ["Si", 0.5177, 0.9933, 0.9508], ["B", 0.8371, 0.1566, 0.4764], ["N", 0.831, 0.6809, 0.7223], ["O", 0.3074, 0.7743, 0.8302], ["Si", 0.7865, 0.7793, 0.8643], ["B", 0.0805, 0.2992, 0.7424], ["N", 0.3631, 0.8095, 0.7163], ["O", 0.1243, 0.6214, 0.9897], ["Si", 0.1811, 0.9833, 0.5284], ["N", 0.0148, 0.4781, 0.6667], ["B", 0.9898, 0.1905, 0.885], ["B", 0.5007, 0.5393, 0.8787], ["O", 0.886, 0.3745, 0.4161], ["O", 0.3147, 0.4116, 0.4939], ["B", 0.5742, 0.8857, 0.8796]]}, "definitions": "The barrier for holes is the channel's valence edge less the insulator's, and that for electrons is the insulator's conduction edge less the channel's. By our own rule, the glass's valence edge passes over one filled level for every 20 anions, which in oxides usually puts it 0.2 to 0.7 eV under the highest, and with nitrogen can put it further. Its conduction edge passes over up to as many empty levels that are spread over fewer than ten atoms.", "run_times": ["r²SCAN and HSE06 on the channel's crystal in our DFT code (8 atoms): 26 s on 16 vCPUs (Intel Xeon).", "melt, quench and vibrations of the glass with PET-MAD, 6 runs (129 atoms): 1,791 to 3,150 s each on 4 vCPUs (AMD EPYC, Intel Xeon).", "r²SCAN relaxation of the glass in our DFT code, 6 runs (129 atoms): 196 to 467 s each on 16 vCPUs (AMD EPYC, Intel Xeon).", "levels of the glass in our DFT code, once with HSE06 and twice with dielectric-dependent PBE0, 6 runs (129 atoms): 219 to 425 s each on 16 vCPUs (AMD EPYC, Intel Xeon).", "melt and quench of the insulator on the channel with PET-MAD, 10 runs (248 atoms): 648 to 3,205 s each on 16 vCPUs (AMD EPYC, Intel Xeon).", "r²SCAN relaxation of the stack in our DFT code, 10 runs (248 atoms): 106 to 314 s each on 16 vCPUs (AMD EPYC, Intel Xeon)."]}